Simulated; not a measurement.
{"material": "amorphous Ta₅₆Mg₂₆Hf₁₁Zr₇ oxide", "family": "amorphous high-κ oxides", "design": {"base": "Ta", "second": "Mg", "second_percent": 26, "third": "Hf", "third_percent": 11, "fourth": "Zr", "fourth_percent": 7, "nitrogen": 0}, "nominal_atomic_percent": {"Hf": 3.64, "Mg": 8.61, "O": 66.89, "Ta": 18.54, "Zr": 2.32}, "method": "One cell of this glass, which learned potentials quenched from the melt and DFT then relaxed. One cell's values scatter about the glass's. Springs kept the hot anions from pairing. So fast a quench leaves more disorder than a real glass has, and the composition may really crystallise or unmix. VASP then calculated the cells in r²SCAN+rVV10 at one k-point, without spin. A cell counts as relaxed if no force is over 0.15 eV/Å. A learned potential proposes how the ions follow a strain or a field, and directions in which it slides are pinned. That can leave one cell's modulus a fifth too high. The moduli are Voigt's averages, an upper bound. Neighbours are counted within 1.32 times the cation's usual distance to its three nearest anions, and their means are over the cations. The mean bond length averages each kind of bond's median. The formation energy is from the elements' crystals and molecules, whose runs had their own cutoff and k-meshes, with no correction. The electrons' responses are plain r²SCAN's. The spectrum is of independent electrons on a finer mesh, with the empty bands raised by HSE06's shift. Tauc's line is fitted where α is 30,000 to 200,000 per cm, and no gap is given where it ends well below the cells' lowest transitions. The index is at 633 nm, from ε∞ in a finite field, with that spectrum's dispersion.", "check_against_measurements": {"summary": "Against measurements on dense films and bulk glasses of oxides and oxynitrides, this method's mean error, and its root-mean-square error in a change, were: density 1% low and 5% (45 cases); Young's modulus 18% low and 21% (29 cases); index 1% high and 3% (34 cases); dielectric constant κ 3% low and 37% (76 cases); Tauc gap 13% low and 23% (31 cases, and 1 with no value). Over amorphous materials of all sorts, they were 1% high and 2% for 50 bond lengths, and 1% high and 13% for 53 coordination numbers. No formation energy or thermal conductivity was compared.", "properties": {"density": {"bar": "met", "least_change_taken_as_resolved": "12%"}, "Young's modulus": {"bar": "missed, with an error in a change of 21% (23% among films), against a bar of 11% and 64% for predicting no change", "least_change_taken_as_resolved": "26%"}, "refractive index": {"bar": "missed, with an error in a change of 4.1% among films, against a bar of 3.5% and 19% for predicting no change", "least_change_taken_as_resolved": "7%"}, "dielectric constant κ": {"bar": "missed, with an error in a change of 37% (45% among films), against a bar of 15% and 90% for predicting no change", "least_change_taken_as_resolved": "57%"}, "Tauc gap": {"bar": "missed, with an error in a change of 23%, against a bar of 9% and 39% for predicting no change", "least_change_taken_as_resolved": "26%"}, "mean bond length": {"bar": "missed, with an error in a change of 2.7% among films, against a bar of 2% and 22% for predicting no change", "least_change_taken_as_resolved": "4%"}, "mean coordination number": {"bar": "missed, with an error in a change of 13% (15% among films), against a bar of 10% and 69% for predicting no change", "least_change_taken_as_resolved": "17%"}}}, "atoms_in_the_cell": {"Hf": 4, "Mg": 9, "O": 66, "Ta": 18, "Zr": 2}, "density_g_per_cm3": 7.401, "youngs_modulus_gpa": 114.147, "mean_coordination": 5.788, "mean_bond_length_angstrom": 2.03, "formation_energy_ev_per_atom": -3.159, "static_dielectric_constant": 18.252, "refractive_index": 2.052, "tauc_gap_ev": 4.89, "bulk_modulus_gpa": 114.622, "shear_modulus_gpa": 42.783, "electronic_dielectric_constant": 4.063, "hse06_gap_between_levels_at_gamma_ev": 4.854, "failures": [], "structure_from_the_learned_potential": {"cubic_cell_side_angstrom": 10.725, "positions_angstrom": {"Hf": [[6.212, 10.611, 7.58], [9.213, 10.559, 8.536], [7.072, 0.801, 0.605], [2.133, 1.246, 4.065]], "Mg": [[5.14, 8.951, 4.486], [8.928, 1.37, 4.332], [9.443, 5.036, 10.17], [2.3, 2.693, 1.484], [7.194, 5.98, 1.451], [3.931, 1.861, 9.253], [10.279, 7.51, 8.61], [2.331, 7.812, 10.054], [3.281, 4.272, 4.405]], "O": [[4.926, 9.948, 6.116], [7.786, 9.486, 0.851], [7.846, 4.032, 10.404], [6.073, 7.641, 1.235], [0.13, 1.363, 8.15], [10.21, 5.237, 4.558], [8.073, 0.063, 6.973], [5.413, 10.463, 1.265], [7.314, 5.512, 6.063], [2.065, 5.881, 8.726], [3.086, 8.213, 5.723], [0.437, 7.308, 10.424], [2.662, 0.908, 2.043], [8.524, 3.338, 6.455], [2.609, 2.964, 8.04], [4.025, 4.186, 9.964], [2.131, 0.274, 6.071], [2.538, 2.751, 5.472], [3.574, 5.835, 3.078], [0.452, 6.948, 6.875], [5.813, 7.302, 5.383], [0.989, 10.469, 3.366], [1.235, 6.961, 2.419], [6.384, 2.176, 1.926], [4.234, 6.246, 7.325], [3.57, 6.872, 0.561], [10.309, 9.138, 1.704], [8.882, 7.368, 5.76], [4.92, 8.75, 9.961], [8.61, 6.824, 0.36], [6.469, 8.29, 7.792], [6.075, 4.317, 7.855], [0.545, 10.556, 10.261], [5.701, 4.89, 0.871], [2.125, 4.531, 0.755], [6.949, 8.771, 3.661], [8.296, 0.567, 2.45], [9.16, 2.983, 3.24], [5.823, 2.195, 10.013], [9.281, 9.974, 4.483], [2.205, 2.134, 10.297], [8.969, 7.46, 3.005], [5.244, 3.792, 4.896], [1.437, 3.185, 3.228], [5.962, 1.838, 7.181], [10.517, 9.478, 7.239], [4.257, 1.012, 4.025], [4.002, 3.412, 2.518], [9.294, 5.823, 8.39], [0.124, 1.718, 5.195], [2.557, 9.259, 0.778], [0.21, 3.711, 9.816], [3.787, 8.506, 3.11], [6.41, 6.271, 9.299], [0.3, 1.614, 1.337], [2.446, 8.453, 8.133], [0.876, 8.205, 4.561], [6.99, 10.456, 9.417], [4.055, 0.141, 8.322], [10.138, 5.165, 1.529], [0.426, 4.052, 6.965], [2.368, 5.871, 5.242], [8.962, 1.277, 10.129], [6.969, 1.985, 4.678], [7.087, 5.56, 3.322], [8.885, 8.719, 9.151]], "Ta": [[1.238, 10.486, 1.477], [10.18, 8.743, 5.577], [10.29, 7.172, 1.366], [6.134, 4.069, 9.82], [5.413, 2.353, 3.477], [10.485, 4.13, 3.118], [2.114, 4.116, 9.455], [3.857, 5.194, 1.278], [7.433, 6.924, 4.432], [2.343, 6.776, 6.958], [4.58, 8.804, 1.041], [8.484, 9.445, 2.601], [1.075, 2.366, 6.678], [6.669, 3.255, 6.192], [0.145, 1.722, 10.181], [3.225, 9.849, 6.987], [6.054, 6.466, 7.359], [2.461, 7.322, 3.808]], "Zr": [[9.501, 5.199, 6.558], [7.041, 8.209, 9.958]]}}, "structure_relaxed_by_dft": {"cubic_cell_side_angstrom": 10.679, "positions_angstrom": {"Hf": [[6.186, 10.5, 7.548], [9.172, 10.52, 8.507], [7.043, 0.812, 0.594], [2.16, 1.249, 4.023]], "Mg": [[5.113, 8.935, 4.45], [8.907, 1.347, 4.313], [9.39, 5.041, 10.118], [2.279, 2.68, 1.465], [7.169, 5.973, 1.481], [3.919, 1.823, 9.214], [10.261, 7.515, 8.572], [2.328, 7.737, 10.013], [3.32, 4.276, 4.398]], "O": [[4.872, 9.887, 6.089], [7.767, 9.46, 0.84], [7.844, 3.959, 10.304], [6.053, 7.617, 1.242], [0.12, 1.389, 8.124], [10.16, 5.222, 4.538], [8.044, 0.007, 6.919], [5.388, 10.443, 1.273], [7.299, 5.482, 6.031], [2.037, 5.881, 8.714], [3.011, 8.18, 5.688], [0.433, 7.27, 10.378], [2.665, 0.895, 2.002], [8.507, 3.314, 6.487], [2.651, 2.935, 7.994], [4.008, 4.201, 9.93], [2.096, 0.316, 6.056], [2.546, 2.765, 5.425], [3.612, 5.825, 3.081], [0.43, 6.958, 6.818], [5.764, 7.27, 5.36], [0.972, 10.461, 3.356], [1.219, 6.856, 2.408], [6.394, 2.216, 1.907], [4.205, 6.215, 7.289], [3.571, 6.847, 0.571], [10.27, 9.085, 1.71], [8.829, 7.358, 5.734], [4.914, 8.727, 9.905], [8.552, 6.782, 0.345], [6.458, 8.251, 7.761], [6.028, 4.293, 7.798], [0.501, 10.526, 10.217], [5.711, 4.868, 0.867], [2.12, 4.511, 0.742], [6.908, 8.746, 3.655], [8.264, 0.586, 2.442], [9.094, 2.972, 3.233], [5.767, 2.177, 9.988], [9.243, 9.937, 4.472], [2.177, 2.133, 10.24], [8.888, 7.408, 2.965], [5.238, 3.758, 4.884], [1.431, 3.159, 3.202], [5.948, 1.793, 7.186], [10.51, 9.458, 7.249], [4.265, 0.974, 3.993], [3.983, 3.39, 2.511], [9.254, 5.841, 8.352], [0.095, 1.763, 5.176], [2.532, 9.209, 0.748], [0.193, 3.726, 9.774], [3.757, 8.488, 3.09], [6.384, 6.222, 9.256], [0.292, 1.632, 1.334], [2.437, 8.4, 8.113], [0.835, 8.164, 4.486], [6.977, 10.42, 9.374], [4.034, 0.113, 8.308], [10.055, 5.123, 1.513], [0.483, 4.075, 6.978], [2.347, 5.835, 5.214], [8.894, 1.295, 10.094], [6.954, 1.94, 4.67], [7.028, 5.493, 3.325], [8.861, 8.687, 9.13]], "Ta": [[1.217, 10.445, 1.451], [10.15, 8.713, 5.578], [10.247, 7.129, 1.364], [6.12, 4.053, 9.77], [5.419, 2.336, 3.458], [10.436, 4.1, 3.101], [2.107, 4.091, 9.396], [3.859, 5.157, 1.275], [7.393, 6.882, 4.41], [2.328, 6.733, 6.941], [4.555, 8.78, 1.036], [8.439, 9.417, 2.604], [1.096, 2.362, 6.637], [6.655, 3.201, 6.19], [0.1, 1.762, 10.132], [3.181, 9.813, 6.963], [6.037, 6.424, 7.313], [2.45, 7.278, 3.798]], "Zr": [[9.481, 5.18, 6.539], [7.03, 8.158, 9.93]]}}, "run_times": ["melt and quench on the learned potential PET-MAD-S 1.6 (with VASP's single points, to correct its pressure), 6 runs (96 to 99 atoms): 6,625 to 8,419 s each on 4 vCPUs (AMD EPYC).", "r²SCAN+rVV10 relaxation in VASP, 6 runs (96 to 99 atoms): 313 to 2,900 s each on 16 vCPUs (AMD EPYC, Intel Xeon).", "r²SCAN response to a field in VASP, 4 runs (96 to 99 atoms): 1,175 to 2,029 s each on 16 vCPUs (AMD EPYC).", "r²SCAN+rVV10 force constants in VASP, 4 runs (96 to 99 atoms): 598 to 716 s each on 16 vCPUs (AMD EPYC).", "r²SCAN+rVV10 elastic constants in VASP, 6 runs (96 to 99 atoms): 739 to 2,180 s each on 16 vCPUs (AMD EPYC, Intel Xeon).", "HSE06 levels in VASP, 4 runs (96 to 99 atoms): 167 to 270 s each on 16 vCPUs (AMD EPYC, Intel Xeon).", "r²SCAN optical spectrum in VASP, 4 runs (96 to 99 atoms): 530 to 951 s each on 16 vCPUs (AMD EPYC, Intel Xeon)."]}